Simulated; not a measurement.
{"formula": "Gd2BiO2", "space_group": "I4/mmm", "property": "dilute substitutional solute", "of": {"solute": "Cu"}, "method": {"name": "r²SCAN supercell, relaxed in a fixed cell and corrected for its strain", "program": "dft", "known_error": "In pure non-magnetic metals, plain r²SCAN missed 22 measured heats of solution by 0.13 eV on average and up to 0.5, 32 changes of volume by 0.6 Å³ and up to 3.8, with transition metals' the worst, and 18 bindings with a vacancy by 0.07 eV and up to 0.2, and all three heats at saturation were 0.3 to 0.7 eV too high; no compound was checked; no magnet was checked in this functional."}, "notes": ["One atom of Cu took the place of one of Bi or O or Gd in an antiferromagnetic supercell of 60 atoms that repeats every 11.1 Å, and the atoms were relaxed in the fixed cell. Each of three unlike sites was calculated.", "The values leave out spin–orbit coupling.", "The remaining notes are on the crystal's structure and ground state.", "Without a U, r²SCAN can turn an insulating oxide or halide with moments into a metal.", "r²SCAN can choose the wrong magnetic order in a metal."], "values": {"replaces": "Bi", "heat_of_solution_from_its_element_eV": 0.64, "chemical_potential_of_the_replaced_atom_for_that_heat_from_its_element_eV": -1.4, "heat_of_solution_at_saturation_eV": 0.69, "change_of_volume_Å3_per_solute_atom": 2.3}, "structure": {"cell": {"a": 3.908, "c": 13.643}, "sites": [["Gd", "4e", 0, 0, 0.3335], ["Bi", "2a", 0, 0, 0], ["O", "4d", 0, 0.5, 0.25]], "relaxed_in": "r²SCAN", "starting_structure": "a calculated one from the Materials Project"}, "ground_state": {"method": "r²SCAN", "program": "dft", "energy_above_hull_meV_per_atom": 0, "magnetic_order": "antiferromagnetic"}, "notes_on_the_results": {"notes": ["Its heat of solution on Bi is 0.64 eV, counted from fcc Cu (space group Fm-3m). That is for the growth of the host that favours the solute most, with a chemical potential, counted from the element at 0 K, of −1.40 eV for Bi, in equilibrium with solid GdBi from the Materials Project and solid Gd₂O₃ from the Materials Project. The heat would be 2.39 eV on O and 3.66 eV on Gd, in the growth that favours each. So those differences needn't be site preferences. The Cu prefers the site of Bi to that of O by 1.75 eV where the host is grown poorest in Bi or O, and the site of Bi to that of Gd by 1.62 eV where it is poorest in Gd. At saturation the heat on Bi is 0.69 eV, with chemical potentials, counted from the elements at 0 K, of −0.04 eV for Cu and −1.40 eV for Bi, in equilibrium with solid GdBi from the Materials Project, solid Gd₂O₃ from the Materials Project and solid GdCu₅ from the Materials Project. The higher the heat at saturation, the less dissolves.", "With the Cu on Bi, relaxing moves the nearest atoms: 8 Gd by 0.01 to 0.11 Å outwards; 4 Bi by 0.12 to 0.43 Å inwards; 8 O by 0.01 Å inwards. The Cu ends 1.19 Å off the site, and as nearest neighbours has 2 Bi at 2.75 Å and 2 Gd at 2.89 Å. By the cell's stress and the host's bulk modulus, each atom of Cu would swell the crystal by 2.3 Å³, or 11% of a mean atom's volume. The Cu has next to no moment.", "On O the Cu would change the volume by +4.0 Å³, ends 1.50 Å off the site, has next to no moment, and has 2 O at 2.36 to 2.40 Å, 3 Gd at 2.55 to 2.63 Å and 1 Bi at 2.61 Å. On Gd it would change the volume by −0.3 Å³, ends 1.00 Å off the site, has a moment of 0.61 μB, and has 4 O at 1.95 Å.", "No site between the atoms was calculated. Each cell was relaxed again after the Cu had been pushed 0.3 Å off its place, so that no symmetry could hold it. That lowered the cell's energy by 0.23 eV for the lone Cu on Bi and 0.74 eV for the lone Cu on O, and the results above are for those forms. A lower form may still have been missed. Zero-point motion and the entropy of vibrations are left out."]}, "run_times": {"this_property": ["Choice of a supercell: 3 s on 16 vCPUs (AMD EPYC).", "r²SCAN single point (10 atoms, 864 k-points, spin-polarised): 2.2 min on 16 vCPUs (AMD EPYC).", "r²SCAN single point, 16 runs (spin-polarised): from 60 s (60 atoms, 16 k-points) to 10 min (60 atoms, 144 k-points) on 16 vCPUs (AMD EPYC), summing to 50 min.", "r²SCAN single point, 4 runs (60 atoms, 144 k-points, spin-polarised): 8.9 to 14 min each on 32 vCPUs, summing to 43 min.", "r²SCAN relaxation in a fixed cell, 12 runs (60 atoms, 16 k-points, spin-polarised): from 78 s (4 steps) to 6.7 min (10 steps) on 16 vCPUs (AMD EPYC), summing to 40 min.", "Together these used 47 vCPU-hours.", "Its runs, timed or not, include those on the perfect crystal, but not any shared ones behind its elements' energies and its competing phases."]}}